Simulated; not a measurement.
{"formula": "Fe3O4", "space_group": "P2/m", "property": "band gap", "method": {"name": "HSE06, without phonons or spin–orbit coupling", "program": "dft", "known_error": "In our tests on 44 magnetic insulators of 3d metals, HSE06 missed the measured gap, mostly an edge of absorption, by 0.7 eV on average, and was usually too wide."}, "notes": ["The least direct gap is taken within one spin.", "HSE06 can hold up moments and open a false gap in a compound that is really a metal, as many with one d electron or a mixed valence are.", "Coordinates of k are in the reciprocal axes of the conventional cell.", "The remaining notes are on the crystal's structure and ground state.", "A real form can lie above another if it is made at high pressure or temperature. DFT can also misrank two forms, as r²SCAN puts rutile above anatase, and hcp Co above bcc.", "r²SCAN+U can choose the wrong magnetic order, or give one to a crystal that really has none."], "caution": "The crystal's structure or ground state is in some doubt; see the notes after the results.", "values": {"band_gap_eV": 0.89, "gap_type": "indirect", "valence_top_at": "zone-boundary point k = (0.5, 0.5, −0.5)", "conduction_bottom_at": "Γ", "least_direct_gap_eV": 1.14, "least_direct_gap_at": "zone-boundary point k = (0.5, 0, 0)", "sizes_of_the_largest_moments_within_atomic_spheres_μB": {"Fe": 4.02, "O": 0.26}}, "measured": ["Measured on Fe3O4 (Fd-3m): ordered moment 4 μB (powder, for Fe, 298 K, A (tetrahedral) site, room temperature uncertain).", "Measured on Fe3O4 (Fd-3m): ordered moment 3.7 μB (powder, for Fe, 298 K, B (octahedral) site, room temperature uncertain).", "Measured on Fe3O4 (Fd-3m): ordered moment 3.6 μB (single crystal, for Fe, 298 K, B (octahedral) site, possibly 1.2% Ti, room temperature uncertain)."], "structure": {"cell": {"a": 5.938, "b": 5.974, "c": 8.565, "beta": 90.14}, "sites": [["Fe", "1a", 0, 0, 0], ["Fe", "1d", 0.5, 0, 0], ["Fe", "1f", 0, 0.5, 0.5], ["Fe", "1h", 0.5, 0.5, 0.5], ["Fe", "2m", 0.2481, 0, 0.6217], ["Fe", "2n", 0.251, 0.5, 0.8782], ["Fe", "4o", 0.2508, 0.251, 0.2511], ["O", "2m", 0.007, 0, 0.2424], ["O", "2m", 0.4846, 0, 0.2568], ["O", "2n", 0.018, 0.5, 0.2669], ["O", "2n", 0.4789, 0.5, 0.2619], ["O", "4o", 0.2385, 0.2542, 0.4917], ["O", "4o", 0.2422, 0.2357, 0.0207]], "relaxed_in": "r²SCAN+U (U = 2.5 eV on Fe)", "starting_structure": "a calculated one from the Materials Project"}, "ground_state": {"method": "r²SCAN+U", "program": "dft", "energy_above_hull_meV_per_atom": 9, "band_gap_eV": 0.48, "magnetic_order": "ferrimagnetic"}, "notes_on_the_results": {"notes": ["Both edges belong to the minority spin.", "The remaining notes are on the crystal's structure and ground state.", "The crystal lies 9 meV per atom above another structure of this formula, one from the Materials Project in space group Imma."]}, "run_times": {"this_property": ["HSE06 single point with band energies, 2 runs (28 atoms, 24 k-points, bands at 5 k-points, spin-polarised): 88 s to 1.8 min each on 16 vCPUs (AMD EPYC).", "PBEsol+U single point, 2 runs (28 atoms, 8 k-points, spin-polarised): 14 to 33 s each on 4 vCPUs (AMD EPYC).", "PBEsol+U search for the lowest filling of the orbitals (28 atoms, 8 k-points, spin-polarised, light settings): 2.1 min on 4 vCPUs (AMD EPYC).", "Together these used 63 vCPU-minutes."]}}